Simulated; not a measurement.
{"formula": "Tl4SiS4", "space_group": "Cc", "property": "electric field gradients and quadrupole couplings", "method": {"name": "r²SCAN+rVV10", "program": "dft", "known_error": "In our tests on 74 crystals, 83 quadrupole couplings of various elements lay typically 10% from the measured ones, and within 25% four times in five, though small ones can be far off."}, "notes": ["The gradients are for atoms at rest. Vzz is the tensor's principal value of largest size. A coupling is the size of eQVzz/h, for the isotope's tabulated quadrupole moment Q (Stone, IAEA, INDC(NDS)-0833, 2021). A site's number counts its element's sites in the structure's order.", "Spin–orbit coupling is left out, which can move the gradients at and beside Tl. In our tests it moved some heavy elements' by next to nothing, and Bi's in Bi₂Se₃ by over half.", "We haven't compared a gradient at Tl1, Tl2, Tl3 and Tl4 with measurement, so the known error doesn't cover it.", "The remaining notes are on the crystal's structure and ground state.", "The gap in r²SCAN+rVV10 is typically 20 to 30% too narrow, by our tests.", "With spin–orbit coupling a gap in r²SCAN+rVV10 is usually too narrow, so it needn't be nearer the real one than the gap without."], "caution": "Some of these results are doubtful; see the notes after them.", "structure": {"cell": {"a": 12.526, "b": 11.184, "c": 7.513, "beta": 112.79}, "sites": [["Tl", "4a", 0, -0.0022, 0], ["Tl", "4a", 0.0902, 0.2909, 0.4738], ["Tl", "4a", 0.1625, 0.374, 0.9953], ["Tl", "4a", 0.2967, 0.1133, 0.9042], ["Si", "4a", 0.3731, 0.2102, 0.4487], ["S", "4a", 0.2066, 0.1475, 0.2644], ["S", "4a", 0.3523, 0.3484, 0.6271], ["S", "4a", 0.456, 0.2779, 0.2709], ["S", "4a", 0.4693, 0.0641, 0.6211]], "relaxed_in": "r²SCAN+rVV10", "starting_structure": "a calculated one from the Materials Project"}, "values": {"sites": {"Tl1": {"Vzz_1e21_V_per_m2": -14.6, "asymmetry": 0.68}, "Tl2": {"Vzz_1e21_V_per_m2": 9.78, "asymmetry": 0.18}, "Tl3": {"Vzz_1e21_V_per_m2": -12.7, "asymmetry": 0.44}, "Tl4": {"Vzz_1e21_V_per_m2": -13.3, "asymmetry": 0.8}, "Si": {"Vzz_1e21_V_per_m2": -0.29, "asymmetry": 0.96}, "S1": {"Vzz_1e21_V_per_m2": 7.33, "asymmetry": 0.14, "Vzz_axis": "towards a neighbouring Si", "isotope": "33S", "quadrupole_coupling_size_MHz": 12.3, "highest_NQR_line_MHz": 6.17}, "S2": {"Vzz_1e21_V_per_m2": 7.77, "asymmetry": 0.39, "Vzz_axis": "towards a neighbouring Si", "isotope": "33S", "quadrupole_coupling_size_MHz": 13.0, "highest_NQR_line_MHz": 6.69}, "S3": {"Vzz_1e21_V_per_m2": 7.62, "asymmetry": 0.1, "Vzz_axis": "towards a neighbouring Si", "isotope": "33S", "quadrupole_coupling_size_MHz": 12.8, "highest_NQR_line_MHz": 6.4}, "S4": {"Vzz_1e21_V_per_m2": 7.0, "asymmetry": 0.67, "Vzz_axis": "towards a neighbouring Si", "isotope": "33S", "quadrupole_coupling_size_MHz": 11.7, "highest_NQR_line_MHz": 6.3}}}, "ground_state": {"method": "r²SCAN+rVV10", "program": "dft", "energy_above_hull_meV_per_atom": 0, "magnetic_order": "none"}, "notes_on_the_results": {"notes": ["By Löwdin's projections, S1's p orbital along the axis of Vzz holds 1.38 electrons, and the two across it 1.63 each on average; S2's p orbital along the axis of Vzz holds 1.38 electrons, and the two across it 1.63 each on average; S3's p orbital along the axis of Vzz holds 1.38 electrons, and the two across it 1.63 each on average. These counts move charge from anions to cations, so they compare only between sites with like neighbours, and to about 0.03 electron. In our tests such counts followed large changes of a gradient, but not always those of about 10%.", "Where the asymmetry is near 1, Vzz's sign and axis say little."]}, "run_times": {"this_property": ["r²SCAN+rVV10 single point with electric field gradients (18 atoms, 80 k-points): 16 s on 16 vCPUs (AMD EPYC).", "r²SCAN+rVV10 single point (18 atoms, 80 k-points): 22 s on 16 vCPUs (AMD EPYC).", "Together these used 10 vCPU-minutes."]}}